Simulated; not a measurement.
{"formula": "Ag2MgSnS4", "space_group": "I-4", "property": "electronic permittivity and Born charges", "method": {"name": "HSE06 perturbation theory, with the ions held, on the structure from r²SCAN", "program": "dft", "known_error": "In our tests of HSE06 on 19 crystals without moments, the electronic permittivity was typically 2% from the measured one, and at worst 35% too low."}, "notes": ["The indices and the reflectance, at normal incidence, hold well below the gap and above the vibrations, and the polarisability is by Clausius and Mossotti's relation. A single permittivity is a mean over directions, and the single index and the reflectance follow from the mean electronic permittivity. The principal indices are listed lowest first, and the birefringence is their spread.", "Tensors have x along a and y in the plane of a and b, and a Born tensor is that of the atom at its site's listed position, with a row for each direction of the field. An element's sites are numbered in the structure's order.", "The structure's stability wasn't tested in HSE06.", "The values leave out spin–orbit coupling.", "The remaining notes are on the crystal's structure and ground state.", "r²SCAN puts Cu's and Ag's filled d levels too high, so such a compound's gap is typically 0.6 to 1.1 eV too narrow, and can close."], "caution": "Some of these results are doubtful; see the notes after them.", "values": {"electronic_permittivity": 5.34, "refractive_index": 2.31, "principal_refractive_indices": [2.289, 2.322, 2.322], "birefringence": 0.033, "reflectance_below_the_gap": 0.157, "electronic_polarisability_Å3_per_formula_unit": 27.0, "electronic_permittivity_tensor": [[5.39, 0, 0], [0, 5.39, 0], [0, 0, 5.24]], "born_charges_e": [{"site": "Ag1", "mean": 1.08, "tensor": [[1.04, -0.02, 0], [0.02, 1.04, 0], [0, 0, 1.17]]}, {"site": "Ag2", "mean": 1.11, "tensor": [[1.26, 0.08, 0], [-0.08, 1.26, 0], [0, 0, 0.81]]}, {"site": "Mg", "mean": 2.0, "tensor": [[1.89, -0.35, 0], [0.35, 1.89, 0], [0, 0, 2.21]]}, {"site": "Sn", "mean": 3.1, "tensor": [[3.12, -0.25, 0], [0.25, 3.12, 0], [0, 0, 3.04]]}, {"site": "S", "mean": -1.82, "tensor": [[-1.72, 0.36, 0.21], [0.08, -1.94, -0.53], [0.05, -0.49, -1.81]]}]}, "structure": {"cell": {"a": 5.84, "c": 11.212}, "sites": [["Ag", "2a", 0, 0, 0], ["Ag", "2c", 0, 0.5, 0.25], ["Mg", "2b", 0, 0, 0.5], ["Sn", "2d", 0, 0.5, 0.75], ["S", "8g", 0.2305, 0.254, 0.6254]], "relaxed_in": "r²SCAN", "starting_structure": "a calculated one from the Alexandria database"}, "ground_state": {"method": "r²SCAN", "program": "dft", "energy_above_hull_meV_per_atom": 5, "magnetic_order": "none"}, "notes_on_the_results": {"notes": ["Where the gap without exact exchange is narrow or closed, as it is here, HSE06's electronic permittivity can be far off."]}, "run_times": {"this_property": ["HSE06 single point (8 atoms, 4×4×4 k-mesh): 34 s on 16 vCPUs (Intel Xeon).", "HSE06 DFPT permittivity and Born charges with their ground state (8 atoms, 4×4×4 k-mesh, 4×4×4 k-mesh for the field's response in a reduced basis, 2×2×2 k-mesh for the exact exchange in that response): 8.4 min on 32 vCPUs (Intel Xeon).", "Together these used 4.6 vCPU-hours."]}}